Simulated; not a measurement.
{"formula": "C32H36Al2Cl2CrN2S2", "space_group": "P-1", "property": "refractive index and optical absorption", "method": {"name": "r²SCAN+rVV10 by independent particles, moved to HSE06's gap, without excitons, local fields, phonons or spin–orbit coupling", "program": "dft", "known_error": "We have no test on magnets, and in our tests on 54 other crystals with direct gaps over 1.2 eV, it missed the refractive index measured below the gap by 3% on average."}, "notes": ["In a magnet one shift for all transitions is crude, and those within an ion's own shell, which colour many such crystals, are missing.", "The onsets share the error of HSE06's gap. In our tests on 44 magnetic insulators of 3d metals, HSE06 missed the measured gap, mostly an edge of absorption, by 0.7 eV on average, and was usually too wide.", "Coordinates of k are in the reciprocal axes of the conventional cell.", "The remaining notes are on the crystal's structure and ground state.", "Without a U, the gap in r²SCAN+rVV10 of a compound with moments on an open d shell can be several times too narrow.", "r²SCAN+rVV10 can choose the wrong magnetic order, or give one to a crystal that really has none."], "caution": "Some of these results are doubtful; see the notes after them.", "values": {"refractive_index_at_long_wavelengths": 1.75, "electronic_permittivity": 3.07, "refractive_index_at_589_nm": 1.79, "refractive_index_at_589_nm_by_polarisation": {"at 30° from c": 1.64, "at 40° from b": 1.85, "at 23° from a": 1.88}, "birefringence_at_long_wavelengths": 0.215, "birefringence_at_589_nm": 0.24, "abbe_number": 28, "onset_of_direct_absorption_at_1_per_μm_eV": 4.59, "onset_above_band_gap_eV": 0.82, "onset_of_direct_absorption_at_10_per_μm_eV": 4.93, "direct_absorption_at_589_nm_per_μm": 0, "efficiency_of_an_ideal_solar_cell_0.5_μm_thick_by_direct_absorption_percent": 0.1}, "structure": {"cell": {"a": 9.159, "b": 9.781, "c": 9.785, "alpha": 106.31, "beta": 94.19, "gamma": 107.3}, "sites": [["N", "2i", 0.0276, 0.2168, 0.1442], ["H", "2i", 0.0346, 0.1662, 0.558], ["H", "2i", 0.1354, 0.3721, 0.8015], ["H", "2i", 0.15, 0.3293, 0.5295], ["H", "2i", 0.1889, 0.8902, 0.1004], ["H", "2i", 0.1958, 0.0198, 0.4103], ["H", "2i", 0.2651, 0.7191, 0.6569], ["H", "2i", 0.2815, 0.8493, 0.5636], ["H", "2i", 0.2838, 0.1431, 0.0776], ["H", "2i", 0.3213, 0.1948, 0.4087], ["H", "2i", 0.3011, 0.1574, 0.5738], ["H", "2i", 0.3331, 0.5012, 0.025], ["H", "2i", 0.3559, 0.7606, 0.1744], ["H", "2i", 0.3903, 0.9346, 0.8913], ["H", "2i", 0.4, 0.0652, 0.7977], ["H", "2i", 0.408, 0.6603, 0.4168], ["H", "2i", 0.3805, 0.4407, 0.6545], ["H", "2i", 0.4461, 0.6999, 0.8262], ["H", "2i", 0.5119, 0.9445, 0.7604], ["Cr", "1a", 0, 0, 0], ["Al", "2i", 0.0535, 0.8411, 0.6886], ["C", "2i", 0.0543, 0.5599, 0.8244], ["C", "2i", 0.0672, 0.7066, 0.9066], ["C", "2i", 0.1038, 0.206, 0.4809], ["C", "2i", 0.1486, 0.4859, 0.8671], ["C", "2i", 0.1768, 0.777, 0.0329], ["C", "2i", 0.1888, 0.3104, 0.193], ["C", "2i", 0.2273, 0.4576, 0.2879], ["C", "2i", 0.2373, 0.1414, 0.4679], ["C", "2i", 0.2587, 0.5584, 0.9924], ["C", "2i", 0.2638, 0.8338, 0.6689], ["C", "2i", 0.272, 0.7037, 0.0755], ["C", "2i", 0.3087, 0.256, 0.1528], ["C", "2i", 0.3815, 0.5469, 0.3429], ["C", "2i", 0.3986, 0.9502, 0.7852], ["C", "2i", 0.4629, 0.3447, 0.2073], ["C", "2i", 0.4995, 0.4899, 0.3028], ["S", "2i", 0.077, 0.5275, 0.3398], ["Cl", "2i", 0.0945, 0.0922, 0.8143]], "relaxed_in": "r²SCAN+rVV10", "starting_structure": "a measured one from the Crystallography Open Database"}, "ground_state": {"method": "r²SCAN+rVV10", "program": "dft", "energy_above_hull_meV_per_atom": 220, "magnetic_order": "ferromagnetic", "kind_of_order_is_decided_in_this_method": false}, "notes_on_the_results": {"notes": ["Every transition is moved up by 1.28 eV, which makes the least direct gap 3.79 eV, as in HSE06. That is also its band gap, to within 0.02 eV.", "The transition across r²SCAN+rVV10's least direct gap, at the zone-boundary point k = (0, 0, 0.5), is forbidden or nearly so: its Kane energy 2|p|²/m is under 0.01 eV. The first transition at that point whose mean Kane energy is 1 eV or more lies 1.64 eV higher.", "Direct absorption that is under 1 per μm, but can still matter in a thick piece, begins at the least direct gap of 3.79 eV.", "Some polarisation reaches 1 per μm at 3.98 eV, but from 4.09 to 4.56 eV none does, and only at 4.76 eV do they all. The first polarisation lies at 24° from b and the last at 35° from c, 62° apart. In between, the strongest absorption falls back to 0.00 per μm, at 4.17 eV.", "Up to 11 eV, the mean ε₂, smoothed by 0.1 eV, has peaks of 2.7 at 5.7 eV and 3.4 at 6.4 eV.", "A weaker band lies below the main absorption, and the onset at 1 per μm may be either's.", "The remaining notes are on the crystal's structure and ground state.", "Its volume ends 6% smaller than in the measured structure from which it began. The calculation leaves out thermal and zero-point expansion.", "The magnetic order is undecided, since the lowest states are too close to rank with confidence. The spins lie 9.2 Å or more apart and hardly couple, so they would be paramagnetic at all but the lowest temperatures."]}, "run_times": {"this_property": ["HSE06 single point with band energies (77 atoms, 8 k-points, bands at 5 k-points, spin-polarised): 2.2 min on 32 vCPUs (Intel Xeon).", "r²SCAN+rVV10 single point with independent-particle optics (77 atoms, 60 k-points, 30-point k-mesh for the optics, 306 bands, k·p interpolation between the k-points, spin-polarised): 6.7 min on 16 vCPUs (Intel Xeon).", "r²SCAN+rVV10 single point with independent-particle optics (77 atoms, 60 k-points, 1 k-point for the optics, 114 empty bands, spin-polarised): 4.2 min on 16 vCPUs (Intel Xeon).", "Together these used 4.1 vCPU-hours."]}}